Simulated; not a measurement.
{"formula": "Ba2CuTeO6", "space_group": "I4/mmm", "property": "orbital make-up of the electronic states", "method": {"name": "r²SCAN+U (U = 3 eV on Cu), with Löwdin's projections of the states", "program": "our DFT code", "known_error": "In our tests on eleven compounds of Cr to Ni, VASP's U, which acts on other orbitals than our DFT code's, gave the d states 1 to 9 points more of the valence edge, in one made the lowest empty state another band's, and moved the d states' centre up by up to 0.4 eV and the anion's p down by up to 0.6 in the five where those were compared, while another choice of orbitals often changes a share by 10 to 60% of itself."}, "notes": ["Our DFT code projects the states on free atoms' orbitals, made orthogonal by Löwdin's method, and our own script averages over energy, so counts and shares are approximate.", "A shell's centre is the mean energy of the middle 80% of its filled states, over all its element's atoms, and its marks are the means around their 10% and 90% points. Its count includes its share of the bonds, so a formally empty shell has one too.", "What a shell has below the lowest energy that is counted, as in the 2s bands of N, O and F, is left out, so its count can be short.", "Energies are from the valence-band top, and states are counted down to −12 eV, or −17 for Ba 5p and Te 5s. A shell may have gaps between its marks, so its centre is a mean and needn't be a level. Weight in a distant band can pull a mark far out, and the centre too.", "The U lowers the filled states of the shell that it acts on and raises the empty ones, so these figures depend on its size.", "The shares of the highest filled and the lowest empty state are means over any states that are degenerate with them. Those within 0.3 eV can differ, since a flatter band nearby can outweigh that state.", "The rest of the states lies in shells that aren't named, such as most elements' outer s, or in no orbital, as between the atoms. Most metals' empty p shells aren't projected on, so their neighbours' counts and shares take in part of that weight.", "The empty d shell of Ba is projected on for the shares, and not for the counts.", "The d shell of Ba is wide enough to take in part of the neighbours' states, so its weight in the filled states can be too high.", "These states are calculated without spin–orbit coupling, which would split Ba 5p and Te 5p.", "The remaining notes are on the crystal's structure and ground state.", "In our tests on ten oxides and oxychlorides of divalent Cu, the gap in r²SCAN with a U missed measured ones by 0.4 eV on average, and was from 1.0 too narrow to 0.4 too wide.", "r²SCAN+U can choose the wrong magnetic order, or give one to a crystal that really has none.", "With a U, an order of the d orbitals can distort a crystal far more than it really does."], "caution": "The crystal's structure or ground state is in some doubt; see the notes after the results.", "values": {"filled_shells": {"Ba 5p": {"electrons_per_atom": 5.9, "centre_eV": -10.42, "lower_mark_eV": -10.7, "upper_mark_eV": -9.0}, "Cu 3d": {"electrons_per_atom": 9.2, "centre_eV": -3.79, "lower_mark_eV": -5.4, "upper_mark_eV": -1.6}, "Te 5s": {"electrons_per_atom": 0.7, "centre_eV": -9.5, "lower_mark_eV": -10.5, "upper_mark_eV": -7.8}, "Te 5p": {"electrons_per_atom": 1.2, "centre_eV": -5.45, "lower_mark_eV": -6.6, "upper_mark_eV": -2.9}, "O 2p": {"electrons_per_atom": 5.2, "centre_eV": -2.17, "lower_mark_eV": -6.0, "upper_mark_eV": -0.6}}, "shares_within_0.3_eV_of_the_valence_band_top_percent": {"O 2p": 97, "Ba 5d": 1, "the rest": 1}, "shares_within_0.3_eV_of_the_conduction_band_bottom_percent": {"Cu 3d": 65, "O 2p": 24, "Te 5s": 2, "Te 5p": 2, "Ba 5d": 1, "the rest": 6}, "shares_of_the_highest_filled_state_percent": {"O 2p": 99, "the rest": 1}, "shares_of_the_lowest_empty_state_percent": {"Cu 3d": 65, "O 2p": 22, "Te 5s": 4, "Te 5p": 2, "Ba 5d": 1, "the rest": 7}}, "structure": {"cell": {"a": 5.597, "c": 8.698}, "sites": [["Ba", "4d", 0, 0.5, 0.25], ["Cu", "2a", 0, 0, 0], ["Te", "2b", 0, 0, 0.5], ["O", "4e", 0, 0, 0.2807], ["O", "8h", 0.2532, 0.2532, 0]], "relaxed_in": "r²SCAN+U (U = 3 eV on Cu)", "starting_structure": "a calculated one from the Open Quantum Materials Database"}, "ground_state": {"method": "r²SCAN+U", "program": "our DFT code", "energy_above_hull_meV_per_atom": 7, "magnetic_order": "antiferromagnetic"}, "notes_on_the_results": {"notes": ["The highest energy at which Ba 5p holds most of the states is −10.03 eV, with no empty range between that and the next filled states.", "The remaining notes are on the crystal's structure and ground state.", "The crystal's relaxation began in space group Fm-3m with 10 atoms in the primitive cell, and didn't keep that symmetry.", "The crystal lies 7 meV per atom above another structure of this formula, one from the Materials Project in space group P-1.", "The electrons with a U may settle in several states, and this is the lowest that a search found in this cell."]}, "run_times": {"this_property": ["Our DFT code, r²SCAN+U single point with density of states, 2 runs (20 atoms, 100 k-points, 700-point k-mesh for the density of states, spin-polarised): 56 to 90 s each on 16 vCPUs.", "Of these, the runs added for the analysis of the shells (methods run: r²SCAN+U) used 24 vCPU-minutes.", "Of these, the runs added for the analysis of the band edges (methods run: r²SCAN+U) used 15 vCPU-minutes.", "A calculation may also rest on runs that weren't added for it."]}}